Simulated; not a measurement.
{"formula": "Co0.75Mg0.25CrO4", "space_group": "Cmcm", "property": "random alloy", "of": {"alloy": "Co1-xMgxCrO4", "x": 0.25}, "method": {"name": "r²SCAN+U (U = 2.3 eV on Co and 1 eV on Cr) on a special quasirandom cell of 96 atoms, at 0 K and without the entropy of mixing; the gap is HSE06's without spin–orbit coupling, from that cell's highest filled level to its lowest empty one", "program": "The DFT code, and icet 4.0 for the arrangement", "known_error": "In our tests on 44 magnetic insulators of 3d metals, HSE06 missed the measured gap, mostly an edge of absorption, by 0.7 eV on average, and was usually too wide."}, "notes": ["The gap is that of one small arrangement, whose outermost levels may lie on a few atoms, so it can differ in a larger cell.", "In our tests two codes' mixing energies differed by up to 1.3 meV per atom, which here would be 0.04 eV in the interaction parameter.", "r²SCAN+U can choose the wrong magnetic order for an end member, or give one to a crystal that really has none.", "The cell holds only 4 Mg atoms, so it is a rough stand-in for a random alloy.", "The distances are means over each shared site's 6 nearest atoms.", "The formation energy is relative to Co's fitted energy, hcp Mg, Cr's fitted energy and O₂'s fitted energy."], "structure": {"cell": {"a": 5.5, "b": 8.261, "c": 6.297}, "sites": [[{"Co": 0.75, "Mg": 0.25}, "4a", 0, 0, 0], ["Cr", "4c", 0, 0.3589, 0.25], ["O", "8f", 0, 0.2459, 0.0421], ["O", "8g", 0.2525, 0.4748, 0.25]], "relaxed_in": "r²SCAN+U", "starting_structure": "one between the relaxed CoCrO4 and MgCrO4, both begun in the structure of CoCrO4, which is a measured one from the Crystallography Open Database"}, "values": {"band_gap_eV": 2.67, "mixing_energy_meV_per_atom": 0.1, "interaction_parameter_eV_per_shared_site": 0.002, "formation_energy_eV_per_atom": -1.742, "net_spin_moment_μB_per_atom": 0.0, "mean_sizes_of_spin_moments_in_atomic_spheres_μB": {"Co": 2.58}, "density_g_per_cm3": 3.86, "volume_Å3_per_atom": 11.92, "volume_above_vegards_law_percent": -0.1, "mean_nearest_neighbour_distances_Å": {"Co–O": 2.07, "Mg–O": 2.09}}, "ground_state": {"method": "r²SCAN+U", "program": "dft", "energy_above_hull_meV_per_atom": 0}, "notes_on_the_results": {"notes": ["The cell's spins were started in the antiferromagnetic order that was found for CoCrO4, with its ions' orbitals filled as in the end members. No other start was tried, so a lower state may exist, and a real alloy's spins may be disordered. The mixing energy is taken from each end member's own lowest state, which for MgCrO4 has no moments.", "The structure is the supercell's average, in CoCrO4's symmetry, and the atoms lie up to 0.02 Å from its sites. A learned potential took the relaxation's first steps, and DFT finished it."]}, "run_times": {"this_property": ["r²SCAN+U single point, 20 runs: from 7 s (12 atoms, 60 k-points, light settings) to 2.5 min (24 atoms, 144 k-points, spin-polarised) on 4 vCPUs, summing to 8.6 min.", "r²SCAN+U search for the lowest filling of the orbitals, 2 runs (spin-polarised, light settings): 15 s (24 atoms, 12 k-points) and 3.0 min (12 atoms, 3×3×3 k-mesh) on 4 vCPUs.", "r²SCAN+U relaxation, 3 runs (12 atoms): from 15 s (320 k-points, 4 steps) to 26 s (60 k-points, 8 steps) on 4 vCPUs, summing to 57 s.", "r²SCAN+U relaxation (24 atoms, 144 k-points, spin-polarised, 5 steps): 5 s on one H100 GPU.", "r²SCAN+U single point with band energies, 2 runs (24 atoms, 144 k-points, spin-polarised): 73 s (bands at 97 k-points) and 82 s (bands at 32 k-points) on 4 vCPUs (Intel Xeon 6975P-C).", "The learned potential PET-OMat, first guess at the structure, which DFT may not use (12 atoms): 7 s on 4 vCPUs (AMD EPYC).", "r²SCAN+U single point, 2 runs (12 atoms): 8 s (288 k-points) and 23 s (60 k-points, spin-polarised) on 4 vCPUs.", "r²SCAN+U single point (96 atoms, 48 k-points, spin-polarised): 11 min on 16 vCPUs (Intel Xeon).", "r²SCAN+U relaxation (12 atoms, 60 k-points, 7 steps): 8 s on 4 vCPUs (AMD EPYC).", "r²SCAN+U relaxation (96 atoms, 12 k-points, spin-polarised, 5 steps): 2.4 min on 16 vCPUs (AMD EPYC).", "r²SCAN+U single point with band energies, 3 runs: from 22 s (12 atoms, 288 k-points, bands at 91 k-points) to 17 min (96 atoms, 48 k-points, bands at 38 k-points, spin-polarised) on 16 vCPUs, summing to 22 min.", "r²SCAN+U single point with band energies (12 atoms, 288 k-points, bands at 8 k-points): 6 s on 4 vCPUs (AMD EPYC).", "The learned potential PET-OMat, relaxations of the shaken end members, with the choice of their supercell (96 atoms): 31 s on 4 vCPUs (AMD EPYC).", "icet and the learned potential PET-OMat, search for a special quasirandom structure, and its relaxation to start DFT from (96 atoms): 28 s on 4 vCPUs (AMD EPYC).", "HSE06 single point with band energies (96 atoms, 8 k-points, bands at 1 k-point, spin-polarised): 5.2 min on 32 vCPUs (AMD EPYC).", "Together these used 13 vCPU-hours and 5 s of an H100.", "Its runs, timed or not, include those on its pure end members."]}}